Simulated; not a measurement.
{"material": "amorphous Al₅₆B₃₃Si₁₁ oxide", "family": "silicate glasses and oxynitrides", "design": {"base": "Al", "second": "Si", "second_percent": 11, "third": "B", "third_percent": 33, "fourth": null, "fourth_percent": 0, "nitrogen": 0}, "nominal_atomic_percent": {"Al": 21.92, "B": 12.92, "O": 60.86, "Si": 4.31}, "method": "One cell of this glass, which learned potentials quenched from the melt and DFT then relaxed. One cell's values scatter about the glass's. Springs kept the hot anions from pairing. So fast a quench leaves more disorder than a real glass has, and the composition may really crystallise or unmix. VASP then calculated the cells in r²SCAN+rVV10 at one k-point, without spin. A cell counts as relaxed if no force is over 0.15 eV/Å. A learned potential proposes how the ions follow a strain or a field, and directions in which it slides are pinned. That can leave one cell's modulus a fifth too high. The moduli are Voigt's averages, an upper bound. Neighbours are counted within 1.32 times the cation's usual distance to its three nearest anions, and their means are over the cations. The mean bond length averages each kind of bond's median. The formation energy is from the elements' crystals and molecules, whose runs had their own cutoff and k-meshes, with no correction. The electrons' responses are plain r²SCAN's. The spectrum is of independent electrons on a finer mesh, with the empty bands raised by HSE06's shift. Tauc's line is fitted where α is 30,000 to 200,000 per cm, and no gap is given where it ends well below the cells' lowest transitions. The index is at 633 nm, from ε∞ in a finite field, with that spectrum's dispersion.", "check_against_measurements": {"summary": "Against measurements on dense films and bulk glasses of oxides and oxynitrides, this method's mean error, and its root-mean-square error in a change, were: density 1% low and 5% (45 cases); Young's modulus 18% low and 21% (29 cases); index 1% high and 3% (34 cases); dielectric constant κ 3% low and 37% (76 cases); Tauc gap 13% low and 23% (31 cases, and 1 with no value). Over amorphous materials of all sorts, they were 1% high and 2% for 50 bond lengths, and 1% high and 13% for 53 coordination numbers. No formation energy or thermal conductivity was compared.", "properties": {"density": {"bar": "met", "least_change_taken_as_resolved": "12%"}, "Young's modulus": {"bar": "missed, with an error in a change of 21% (23% among films), against a bar of 11% and 64% for predicting no change", "least_change_taken_as_resolved": "26%"}, "refractive index": {"bar": "missed, with an error in a change of 4.1% among films, against a bar of 3.5% and 19% for predicting no change", "least_change_taken_as_resolved": "7%"}, "dielectric constant κ": {"bar": "missed, with an error in a change of 37% (45% among films), against a bar of 15% and 90% for predicting no change", "least_change_taken_as_resolved": "57%"}, "Tauc gap": {"bar": "missed, with an error in a change of 23%, against a bar of 9% and 39% for predicting no change", "least_change_taken_as_resolved": "26%"}, "mean bond length": {"bar": "missed, with an error in a change of 2.7% among films, against a bar of 2% and 22% for predicting no change", "least_change_taken_as_resolved": "4%"}, "mean coordination number": {"bar": "missed, with an error in a change of 13% (15% among films), against a bar of 10% and 69% for predicting no change", "least_change_taken_as_resolved": "17%"}}}, "atoms_in_the_cell": {"Al": 21, "B": 13, "O": 59, "Si": 4}, "density_g_per_cm3": 2.633, "youngs_modulus_gpa": 102.75, "mean_coordination": 3.895, "mean_bond_length_angstrom": 1.666, "formation_energy_ev_per_atom": -2.928, "static_dielectric_constant": 6.334, "refractive_index": 1.588, "tauc_gap_ev": 6.377, "bulk_modulus_gpa": 80.894, "shear_modulus_gpa": 39.878, "electronic_dielectric_constant": 2.49, "hse06_gap_between_levels_at_gamma_ev": 5.999, "failures": [], "structure_from_the_learned_potential": {"cubic_cell_side_angstrom": 10.383, "positions_angstrom": {"Al": [[0.592, 7.092, 7.396], [8.198, 2.941, 9.075], [6.337, 0.365, 5.552], [9.977, 7.165, 2.027], [4.515, 5.007, 4.009], [1.765, 8.895, 5.039], [3.72, 0.517, 6.357], [2.997, 5.476, 8.829], [3.118, 0.541, 0.158], [8.806, 4.801, 3.575], [9.638, 2.252, 1.32], [4.689, 3.183, 1.456], [5.621, 10.061, 8.728], [7.85, 7.407, 7.906], [6.766, 6.756, 2.474], [2.288, 4.641, 6.284], [1.546, 5.115, 3.373], [5.778, 9.085, 1.199], [1.382, 10.05, 7.901], [5.83, 7.417, 5.336], [6.06, 5.847, 10.318]], "B": [[4.116, 9.901, 3.769], [6.546, 3.56, 5.098], [1.23, 9.23, 1.271], [3.83, 2.916, 7.616], [7.536, 0.637, 10.286], [7.312, 9.334, 3.745], [5.858, 0.846, 2.786], [9.057, 9.992, 7.024], [1.932, 7.906, 9.618], [8.972, 6.393, 9.636], [8.211, 4.48, 1.015], [5.545, 3.316, 9.167], [0.134, 3.407, 5.168]], "O": [[5.255, 3.858, 5.082], [9.526, 2.464, 5.058], [1.703, 5.749, 7.533], [10.204, 0.189, 7.372], [3.277, 2.247, 0.835], [0.024, 4.504, 4.281], [7.053, 0.626, 9.019], [0.627, 2.515, 0.311], [4.384, 4.554, 2.388], [5.3, 0.148, 7.057], [0.004, 8.999, 1.981], [1.561, 8.173, 0.504], [9.64, 1.102, 2.555], [5.666, 6.418, 3.916], [2.831, 5.17, 4.658], [1.954, 10.33, 1.361], [5.765, 2.023, 2.209], [0.819, 7.667, 5.807], [4.842, 10.176, 2.546], [3.357, 2.14, 6.664], [2.981, 7.151, 9.367], [5.716, 7.268, 0.995], [6.697, 6.659, 6.781], [1.115, 8.38, 8.563], [8.879, 3.81, 2.042], [8.39, 1.75, 0.093], [8.666, 8.759, 7.309], [7.192, 10.138, 0.842], [7.126, 5.261, 1.345], [8.561, 6.472, 2.994], [6.578, 8.973, 5.041], [6.796, 8.532, 2.701], [4.532, 2.489, 8.722], [1.692, 3.837, 2.24], [6.922, 2.305, 5.691], [6.849, 0.451, 3.676], [0.789, 10.087, 4.248], [4.99, 5.938, 8.822], [7.54, 4.339, 4.619], [8.698, 9.327, 3.891], [9.609, 6.658, 0.386], [6.657, 3.464, 8.473], [0.983, 6.589, 2.794], [2.449, 0.45, 8.966], [3.258, 8.919, 3.968], [2.393, 9.815, 6.456], [2.433, 4.45, 10.089], [8.638, 4.278, 10.136], [6.044, 8.345, 8.459], [4.689, 9.981, 10.286], [4.407, 7.38, 6.438], [8.987, 2.707, 7.583], [9.471, 6.52, 8.297], [1.12, 3.394, 6.028], [8.143, 0.437, 6.289], [4.499, 0.447, 4.748], [3.558, 4.266, 7.492], [7.563, 6.543, 9.472], [5.413, 3.974, 0.004]], "Si": [[5.315, 7.079, 7.726], [8.51, 2.061, 6.232], [1.939, 3.336, 0.739], [9.957, 10.101, 3.248]]}}, "structure_relaxed_by_dft": {"cubic_cell_side_angstrom": 10.36, "positions_angstrom": {"Al": [[0.536, 7.011, 7.353], [8.25, 3.049, 9.041], [6.309, 0.373, 5.563], [9.97, 7.146, 1.961], [4.509, 5.006, 3.974], [1.764, 8.834, 5.029], [3.691, 0.487, 6.356], [2.994, 5.464, 8.788], [3.118, 0.515, 0.177], [8.81, 4.817, 3.564], [9.639, 2.265, 1.337], [4.667, 3.194, 1.442], [5.622, 10.052, 8.722], [7.885, 7.298, 7.902], [6.773, 6.775, 2.47], [2.297, 4.615, 6.256], [1.55, 5.067, 3.335], [5.781, 9.103, 1.216], [1.364, 9.981, 7.891], [5.806, 7.407, 5.328], [5.995, 5.864, 10.3]], "B": [[4.098, 9.868, 3.761], [6.55, 3.547, 5.08], [1.212, 9.222, 1.295], [3.851, 2.905, 7.582], [7.488, 0.752, 10.297], [7.305, 9.341, 3.766], [5.85, 0.872, 2.793], [9.026, 9.928, 7.039], [1.855, 7.866, 9.591], [8.906, 6.08, 9.632], [8.254, 4.58, 0.999], [5.574, 3.357, 9.133], [0.145, 3.357, 5.152]], "O": [[5.254, 3.845, 5.032], [9.522, 2.394, 5.052], [1.708, 5.72, 7.495], [10.17, 0.17, 7.372], [3.272, 2.233, 0.802], [0.036, 4.451, 4.25], [7.044, 0.667, 9.021], [0.601, 2.496, 0.255], [4.338, 4.581, 2.349], [5.275, 0.155, 7.061], [10.353, 8.984, 2.023], [1.453, 8.182, 0.48], [9.635, 1.102, 2.55], [5.67, 6.409, 3.903], [2.825, 5.134, 4.624], [1.982, 10.293, 1.403], [5.725, 2.058, 2.237], [0.79, 7.602, 5.762], [4.84, 10.159, 2.549], [3.336, 2.111, 6.663], [2.911, 7.11, 9.388], [5.705, 7.285, 1.011], [6.674, 6.645, 6.766], [1.052, 8.309, 8.513], [8.916, 3.863, 1.981], [8.317, 1.913, 0.122], [8.658, 8.683, 7.32], [7.149, 10.252, 0.905], [7.121, 5.265, 1.324], [8.555, 6.477, 2.979], [6.544, 8.964, 5.037], [6.829, 8.549, 2.69], [4.606, 2.493, 8.661], [1.655, 3.769, 2.212], [6.915, 2.306, 5.716], [6.83, 0.483, 3.701], [0.82, 10.072, 4.261], [4.926, 5.943, 8.807], [7.557, 4.305, 4.591], [8.686, 9.354, 3.963], [9.522, 6.639, 0.366], [6.705, 3.572, 8.477], [0.98, 6.532, 2.74], [2.425, 0.38, 8.978], [3.253, 8.864, 3.951], [2.382, 9.742, 6.458], [2.424, 4.415, 10.034], [8.745, 4.489, 10.039], [6.005, 8.34, 8.467], [4.697, 9.979, 10.28], [4.384, 7.369, 6.424], [9.009, 2.72, 7.562], [9.428, 6.336, 8.238], [1.128, 3.366, 6.018], [8.099, 0.415, 6.33], [4.467, 0.429, 4.752], [3.578, 4.256, 7.453], [7.486, 6.454, 9.421], [5.395, 3.988, 0.002]], "Si": [[5.3, 7.079, 7.717], [8.503, 2.03, 6.238], [1.927, 3.302, 0.699], [9.946, 10.088, 3.282]]}}, "run_times": ["melt and quench on the learned potential PET-MAD-S 1.6 (with VASP's single points, to correct its pressure), 6 runs (97 to 102 atoms): 5,302 to 7,039 s each on 4 vCPUs (AMD EPYC, Intel Xeon).", "r²SCAN+rVV10 relaxation in VASP, 6 runs (97 to 102 atoms): 170 to 451 s each on 16 vCPUs (AMD EPYC, Intel Xeon).", "r²SCAN response to a field in VASP, 4 runs (97 to 102 atoms): 790 to 997 s each on 16 vCPUs (AMD EPYC).", "r²SCAN+rVV10 force constants in VASP, 4 runs (97 to 102 atoms): 349 to 2,492 s each on 16 vCPUs (AMD EPYC, Intel Xeon).", "r²SCAN+rVV10 elastic constants in VASP, 4 runs (97 to 102 atoms): 614 to 1,109 s each on 16 vCPUs (AMD EPYC).", "HSE06 levels in VASP, 4 runs (97 to 102 atoms): 122 to 166 s each on 16 vCPUs (AMD EPYC).", "r²SCAN optical spectrum in VASP, 4 runs (97 to 102 atoms): 330 to 763 s each on 16 vCPUs (AMD EPYC).", "r²SCAN+rVV10 elastic constants in VASP, with no result, 2 runs: 773 to 1,270 s each on 16 vCPUs (AMD EPYC, Intel Xeon)."]}